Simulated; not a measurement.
{"step": "Sc(C2H5)Cp2* + H* → ScCp2* + C2H6*", "abbreviations": {"Cp": "cyclopentadienyl, C5H5"}, "face": "Al₃Sc(111)", "about": "Part of a network of reactions for the thermal atomic layer deposition of Al3Sc on itself. The slab was cut from the crystal at rev-vdW-DF2's lattice (a = 4.094 Å), and is 7.3 Å thick, with its lowest 50% of atoms held and Al and Sc outermost. In rev-vdW-DF2 it had the lowest surface energy of 9 endings of 5 low-index faces that aren't polar, each in its smallest cell, at chemical potentials midway between those of the film's equilibria with its two neighbouring solids. In rev-vdW-DF2's tests of this slab with Cl, CO and an adatom, a finer k-mesh than the energies' moved an energy of adsorption by up to 0.03 eV (2.3%), a wider cell (where the site was the same) by 0.04 eV (2.8%), and more held layers by 0.11 eV (7.6%), where the percentages are of those energies' mean size.", "method": "Plane-wave PAW DFT in our DFT code. rev-vdW-DF2 made the structures and vibrations, from starts that learned potentials proposed, and r²SCAN+rVV10, optB88-vdW and RPBE are single points on those structures. optB88-vdW is close kin to rev-vdW-DF2, so their agreement shows little, and RPBE has no dispersion, so it binds large fragments too weakly. A star marks what is adsorbed. Each fragment is alone in its cell on a clean face, where a film that grows is crowded and rough. Energies are electronic, with no zero-point energy unless they say so. The slab is Al84Sc28, with its lowest 56 atoms held, in a cell of 2.03 nm² by 27.5 Å, with a dipole correction. Its k-mesh is 2×2 shifted for structures and 2×2 shifted for energies, which are extrapolated from a Gaussian smearing of 0.2 eV. Each energy had a search for lower electronic states. rev-vdW-DF2's also tested for a magnet, and the other methods have spin only where it found one. Wavenumbers are with the slab held still, so by the reduced mass the stretch of a bond to one of its atoms is too low, by up to about half where that atom is much the lighter. Reactants and products are each at their lowest found, and apart, from runs that aren't among those timed here. Atoms count as bonded within 1.22 times the sum of their covalent radii plus 0.1 Å, and hollows of different stacking aren't told apart.", "search": "The learned potential PET-MAD began 18 scans and 40 guesses with the bonds half made, and refined the lowest, which it also tried at 24 other places. Another learned potential climbed from 32 copies of the lowest tops. DFT tried 3 of the lowest paths, and a lower one may exist. Moves between sites and conformers are taken to be faster than the step. One calculator jumped between all these structures, which is the likely cause of any warning on its trajectory's energy.", "known_errors": ["Against 15 barriers of small molecules on Ru, Rh, Ir and NiAl, derived from measurements (three are those of functionals that match molecular beams, one of them RPBE), the mean absolute error was 0.41 eV (46% of the mean size) in rev-vdW-DF2, 0.50 (55%) in r²SCAN+rVV10, 0.35 (39%) in optB88-vdW and 0.16 (18%) in RPBE. On average rev-vdW-DF2 put the 7 from the gas 0.56 eV (77%) too low, the 5 splittings on the surface 0.29 eV (31%) too low and the 3 recombinations 0.28 eV (22%) too high. In rev-vdW-DF2, 29 differences between them of over 0.2 eV (0.87 on average) were 58% off, and 86% had the right sign. So rev-vdW-DF2 missed our pass mark (0.2 eV and 25%, with differences under 50% off and 85% right in sign). RPBE met it. Trends between faces are barely tested. No measured case had a halogen, a precursor or a large ligand, or was on Mo or a silicide.", "In all 26 whole reactions that were checked against tabulated enthalpies (of metal halides, carbonyls and RuO₄), all four methods put the way from the gaseous precursor to the film too far uphill, by a mean 1.6 to 1.9 eV a molecule (47% to 57% of the mean size). Their spread doesn't show this error, and how it's shared among the steps is unknown.", "A random 162 steps were searched again on PET-MAD alone, about three times as hard and from another seed. In rev-vdW-DF2 its top was over 0.1 eV lower (about 14% of a typical barrier) in 24, and that much higher in 11. Only 10 of the lower ones were converged saddles that lead to the products, and those were at most 0.5 eV lower.", "As a test of the program alone, VASP made r²SCAN+rVV10 single points on the same structures for 1099 steps of smaller fragments without spin. Its barriers differed from our DFT code's by a mean 0.004 eV (0.6% of their mean size), and by at most 0.03."], "outcome": "The top is a saddle that was converged on DFT's forces, with a negative curvature along its mode. DFT relaxations from its two sides gave the structures before and after it. Those could stop at 0.05 eV/Å, so either may be a shelf and no true minimum.", "top_above_the_reactants_eV": {"rev-vdW-DF2": 0.99, "r²SCAN+rVV10": 1.09, "optB88-vdW": 0.98, "RPBE": 0.84, "range": "0.25 eV, 26% of their mean size (0.11 eV without RPBE)"}, "reaction_energy_eV": {"rev-vdW-DF2": -0.58, "r²SCAN+rVV10": -0.55, "optB88-vdW": -0.51, "RPBE": -0.9, "range": "0.39 eV, 61% of their mean size (0.07 eV without RPBE)", "signs": "agree"}, "rates": {"about": "By transition-state theory, at kT/h over the highest in free energy of the top and the two sides, with no tunnelling, diffusion or count of equivalent paths. Where two fragments meet, a constant is per site, and is to be multiplied by both coverages. The adsorbate's atoms vibrate harmonically on a rigid slab, with imaginary modes and those under 50 cm⁻¹ raised to that, which understates the entropy of what is loosely bound.", "°C": [200, 300, 400], "forward": {"rev-vdW-DF2_zero_point_change_to_the_top_eV": -0.04, "rev-vdW-DF2_prefactor_over_the_top_at_300_°C_per_s": "1.9e+13", "log10_rate_constant_per_s": {"rev-vdW-DF2": [3.0, 4.9, 6.2], "r²SCAN+rVV10": [2.0, 4.0, 5.4], "optB88-vdW": [3.2, 5.0, 6.3], "RPBE": [4.7, 6.3, 7.3], "range": [2.7, 2.3, 1.9], "range_without_RPBE": [1.2, 1.0, 0.9]}}, "backward": {"rev-vdW-DF2_zero_point_change_to_the_top_eV": -0.16, "rev-vdW-DF2_prefactor_over_the_top_at_300_°C_per_s": "1.3e+11", "log10_rate_constant_per_s": {"rev-vdW-DF2": [-4.0, -1.4, 0.5], "r²SCAN+rVV10": [-4.7, -2.0, 0.0], "optB88-vdW": [-3.1, -0.6, 1.1], "RPBE": [-5.7, -2.8, -0.7], "range": [2.6, 2.2, 1.8], "range_without_RPBE": [1.6, 1.4, 1.1]}}}, "in_rev-vdW-DF2": {"apart": {"Sc(C2H5)Cp2*": "Sc to 2 Al and 1 Sc; C to 1 Al; C to 1 Sc (×2); H to 1 Sc", "H*": "H to 2 Al and 1 Sc", "ScCp2*": "Sc to 3 Al and 1 Sc; C to 1 Sc (×5)", "C2H6*": "no bond to the slab"}, "along_the_path": {"before": {"eV_against_the_top_on_the_structures_mesh": -0.82, "parting_Sc1–C2_Å": 2.56, "forming_C2–H29_Å": 2.76, "bonded": "Sc to 2 Al; C to 1 Al; C to 1 Sc; H to 1 Sc; H to 2 Al and 1 Sc"}, "top": {"eV_against_the_top_on_the_structures_mesh": 0.0, "parting_Sc1–C2_Å": 2.44, "forming_C2–H29_Å": 1.81, "bonded": "Sc to 1 Al; C to 1 Sc; H to 1 Sc (×2); H to 1 Al"}, "after": {"eV_against_the_top_on_the_structures_mesh": -1.35, "parting_Sc1–C2_Å": 4.88, "forming_C2–H29_Å": 1.1, "bonded": "Sc to 1 Al and 1 Sc; C to 1 Sc; H to 1 Sc"}}, "at_the_top": {"bonds_to_the_slab_Å": {"Sc1–Al(s)": [3.39], "C5–Sc(s)": [2.79], "H8–Sc(s)": [2.25], "H14–Sc(s)": [2.24], "H29–Al(s)": [1.77]}, "own_bonds_Å": {"Sc1–C2": 2.44, "C2–C5": 1.51, "Sc1–C9": 2.5, "Sc1–C11": 2.52, "C9–C11": 1.41, "Sc1–C13": 2.52, "C11–C13": 1.42, "Sc1–C15": 2.5, "C13–C15": 1.42, "Sc1–C17": 2.5, "C9–C17": 1.42, "C15–C17": 1.41, "Sc1–C19": 2.52, "Sc1–C21": 2.53, "C19–C21": 1.42, "Sc1–C23": 2.51, "C21–C23": 1.42, "Sc1–C25": 2.49, "C23–C25": 1.41, "Sc1–C27": 2.49, "C19–C27": 1.42, "C25–C27": 1.42, "Sc1–H29": 2.04}, "bader_charge_e": -0.62, "bader_charges_e": {"Sc1": 1.66, "C2": -0.27, "C5": -0.04, "C9": -0.14, "C11": -0.13, "C13": -0.22, "C15": -0.15, "C17": -0.12, "C19": -0.13, "C21": -0.16, "C23": -0.18, "C25": -0.14, "C27": -0.15}, "work_function_eV": {"clean": 4.43, "with_it": 4.06}, "d_band_centre_of_the_bonded_atoms_when_clean_eV": 1.96, "largest_move_of_a_slab_atom_Å": 0.16, "wavenumbers_cm-1": "408i 37 41 54 59 68 77 92 135 142 165 172 210 219 238 243 262 264 303 322 358 379 597 599 602 605 691 751 759 767 777 787 802 821 826 830 834 847 861 877 878 888 923 936 940 1000 1001 1013 1013 1034 1049 1053 1056 1059 1121 1127 1128 1153 1223 1246 1307 1347 1358 1361 1365 1395 1405 1416 1422 1427 1429 1480 2595 2777 2895 2916 2985 2998 3072 3102 3114 3127 3130 3131 3139 3148 3153", "structure_Å": "Sc1 0.00 0.00 3.29; C2 2.42 -0.29 3.24; H3 2.37 -0.26 4.34; H4 2.92 0.62 2.87; C5 3.06 -1.56 2.73; H6 4.06 -1.39 2.26; H7 3.22 -2.33 3.50; H8 2.40 -2.08 1.97; C9 0.58 1.96 4.72; H10 1.41 1.86 5.42; C11 0.68 2.42 3.39; H12 1.59 2.75 2.88; C13 -0.62 2.39 2.82; H14 -0.93 2.96 1.93; C15 -1.52 1.92 3.82; H16 -2.60 1.81 3.69; C17 -0.78 1.67 4.99; H18 -1.18 1.30 5.93; C19 0.35 -2.16 4.55; H20 1.34 -2.43 4.91; C21 -0.20 -2.52 3.30; H22 0.27 -3.13 2.54; C23 -1.53 -2.00 3.25; H24 -2.24 -2.12 2.44; C25 -1.78 -1.31 4.45; H26 -2.70 -0.80 4.72; C27 -0.61 -1.40 5.26; H28 -0.48 -0.99 6.26; H29 1.35 -0.19 1.77; Al(s) 1.04 0.18 0.08; Sc(s) 3.29 -1.73 -0.05; Sc(s) -1.09 2.07 -0.12"}}, "notes": ["Whatever has over nine atoms other than H is in a wider cell than the rest. Each energy is taken against its own cell's clean slab."], "run_times": ["a search for a fragment's poses with the learned potential PET-MAD (140 atoms): 1,453 s on 16 vCPUs (AMD EPYC).", "a search for a step's saddles with the learned potential PET-MAD (141 atoms): 4,020 s on 16 vCPUs (AMD EPYC).", "rev-vdW-DF2 search for a saddle and its ends in our DFT code, with the learned potential PET-MAD choosing the steps, 2 runs (141 atoms): 1,986 to 5,438 s each on 16 vCPUs (Intel Xeon).", "rev-vdW-DF2 relaxation of a slab in our DFT code (112 atoms): 53 s on 16 vCPUs (AMD EPYC).", "rev-vdW-DF2 single point on a slab in our DFT code, with a search for lower electronic states, 3 runs (112 to 141 atoms): 47 to 405 s each on 16 vCPUs (AMD EPYC, Intel Xeon).", "r²SCAN+rVV10 single point on a slab in our DFT code, with a search for lower electronic states, 2 runs (112 to 141 atoms): 126 to 153 s each on 16 vCPUs (AMD EPYC).", "optB88-vdW single point on a slab in our DFT code, with a search for lower electronic states, 2 runs (112 to 141 atoms): 37 to 70 s each on 16 vCPUs (AMD EPYC).", "RPBE single point on a slab in our DFT code, with a search for lower electronic states, 2 runs (112 to 141 atoms): 37 to 44 s each on 16 vCPUs (AMD EPYC).", "searches for saddles and their ends with a learned potential, and not DFT (141 atoms): 43 s on one shared H100.", "rev-vdW-DF2 force constants of an adsorbate by finite differences in our DFT code, 5 runs (141 atoms): 794 to 3,121 s each on 16 vCPUs (AMD EPYC, Intel Xeon)."]}